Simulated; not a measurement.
{"formula": "TeO2", "space_group": "P4_12_12", "property": "an insulator's quasiparticle gap, as photoemission measures it", "method": {"name": "G₀W₀, starting from the crystal as relaxed in r²SCAN", "program": "dft", "settings": {"start": "HSE06"}, "as_run": ["G₀W₀ from HSE06, by the DFT code, on the structure that r²SCAN relaxed in the DFT code, with the screening's full dependence on frequency and without spin–orbit coupling or phonons."], "by_quantity": ["band gap, least direct gap: G₀W₀ from HSE06"], "in_general": "One step of many-body perturbation theory corrects a starting functional's band edges for screened exchange and correlation. Excitons, phonons and spin–orbit coupling, which usually lower absorption edges, are left out. Started from r²SCAN it averaged 0.1 eV above 24 simple solids' measured gaps, and started from HSE06 0.3, scattering by 0.2. From r²SCAN, shallow filled d levels left gaps too narrow, by 1.4 eV in CuCl and 0.5 in ZnO, probably partly because our basis is incomplete. The DFT code calculates the quasiparticle levels. Our own scripts extrapolate them in plane waves and k-points, interpolate the corrections onto the crystal's denser bands, and for heavy atoms may estimate spin–orbit coupling from its effect in r²SCAN."}, "notes": ["G₀W₀ from HSE06, by the DFT code, on the structure that r²SCAN relaxed in the DFT code, with the screening's full dependence on frequency and without spin–orbit coupling or phonons."], "caution": "Some of these results are doubtful; see the notes after them.", "structure": {"cell": {"a": 4.845, "c": 7.7}, "sites": [["Te", "4a", 0.0299, 0.0299, 0], ["O", "8b", 0.1392, 0.2618, 0.1841]], "relaxed_in": "r²SCAN", "starting_structure": "a measured one from the Crystallography Open Database"}, "values": {"band_gap_by_G₀W₀_from_HSE06_in_eV": 4.97, "least_direct_gap_by_G₀W₀_from_HSE06_in_eV": 5.04, "excess_of_the_least_direct_gap_over_the_band_gap_by_G₀W₀_from_HSE06_in_eV": 0.07}, "notes_on_the_results": {"notes": ["Band gap by G₀W₀: 4.97 eV, indirect, from a point near k = (0.33, 0, 0) to a point near k = (0.25, 0.25, 0). The least direct gap is 5.04 eV, at a point near k = (0.24, 0.24, 0). Here k is in the reciprocal axes of the conventional cell.", "In HSE06, G₀W₀'s two edge states lie 4.16 eV apart. With bare exact exchange in place of HSE06's exchange and correlation they would lie 10.9 eV apart, so screening takes back 5.9 eV. The quasiparticles' weights Z are 0.80 at the top and 0.83 at the bottom.", "Convergence: 32 k-points, with the screening and the empty bands cut off at 100 eV, give an unconverged 4.68 eV. Extrapolating the mesh, from 16 and 32 points, changes that by +0.01 eV. Extrapolating the basis, by runs with harder PAW files and cutoffs of up to 260 eV on a coarser mesh, from r²SCAN, and by a remainder that is fitted to higher cutoffs in small cells, changes it by +0.27 eV. An edge lies between the mesh's points, where the correction is interpolated. The numerical error is about ±0.08 eV, mostly from the basis.", "Spin–orbit coupling narrows r²SCAN's gap by 0.09 eV."], "on_the_method": {"caveats": ["An edge lies between the mesh's points, where the correction is interpolated. The numerical error is about ±0.08 eV, mostly from the basis."], "uncertainty_of_the_calculation": {"band gap": "0.08 eV"}}}, "run_times": {"this_calculation": ["G₀W₀@HSE06 quasiparticle energies with their ground state, 2 runs (12 atoms, 466 bands, 100 eV screening cutoff): 5.0 min (16 k-points) and 7.6 min (32 k-points) on 4 vCPUs (AMD EPYC).", "G₀W₀@r²SCAN quasiparticle energies with their ground state, 4 runs (12 atoms, 4 k-points): from 18 s (466 bands, 100 eV screening cutoff) to 13 min (1,777 bands, 260 eV screening cutoff) on 4 vCPUs, summing to 18 min.", "r²SCAN single point with band energies, 2 runs (12 atoms, 75 k-points): 4 s (bands at 5 k-points) and 5 s (bands at 4 k-points) on 4 vCPUs (AMD EPYC).", "r²SCAN+SOC single point with band energies (12 atoms, 75 k-points, with a search for the band edges over many further k-points): 2.2 min on 16 vCPUs (AMD EPYC).", "Together these used 2.6 vCPU-hours."]}}